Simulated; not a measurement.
{"formula": "Nb3P", "space_group": "P4_2/n", "property": "plasma frequency and Fermi velocity", "method": {"name": "r²SCAN", "program": "The DFT code and BoltzTraP2 26.3.1", "known_error": "In our tests on 28 metals, its plasma frequencies missed the measured ones by 13% in the median and were mostly too high, most of all in the magnets Fe and FeSn, at 1.7 and 2.6 times the measured."}, "notes": ["BoltzTraP2 interpolated the bands from 8314 irreducible k-points. The sums over the Fermi surface are at 300 K, without spin–orbit coupling. The plasma frequency is Drude's, unscreened. All electrons are taken to have one mean free path λ, which isn't calculated. Correlations that make electrons heavier are left out."], "values": {"plasma_frequency_eV": 1.99, "rms_fermi_velocity_1e5_m_per_s": 1.98, "resistivity_times_mean_free_path_1e-16_ohm_m2": 26.7, "lowest_plasma_frequency_eV": 1.96, "highest_plasma_frequency_eV": 2.05, "resistivity_times_mean_free_path_along_best_axis_1e-16_ohm_m2": 26.4, "resistivity_times_mean_free_path_along_worst_axis_1e-16_ohm_m2": 27.5}, "structure": {"origin_choice": 2, "cell": {"a": 10.14, "c": 5.115}, "sites": [["Nb", "8g", 0.0364, 0.5587, 0.2383], ["Nb", "8g", 0.1048, 0.2371, 0.0169], ["Nb", "8g", 0.1534, 0.664, 0.7239], ["P", "8g", 0.0431, 0.2255, 0.5211]], "relaxed_in": "r²SCAN", "starting_structure": "a calculated one from the Materials Project"}, "ground_state": {"method": "r²SCAN", "program": "dft", "energy_above_hull_meV_per_atom": 0, "magnetic_order": "none"}, "notes_on_the_results": {"notes": ["The plasma frequency is 1.96 eV in the ab plane and 2.05 along c, with a root mean square of 1.99. On their own k-mesh, these sums have 0.64 states per eV and atom at the Fermi level.", "The resistivity times λ is 26.4 × 10⁻¹⁶ Ω m² in the ab plane and 27.5 along c, with a harmonic mean of 26.7."]}, "run_times": {"this_property": ["r²SCAN single point with band energies, 29 runs (32 atoms, 80 k-points): from 16 s (bands at 30 k-points) to 2.8 min (bands at 692 k-points) on 16 vCPUs (AMD EPYC), summing to 56 min.", "BoltzTraP2, band interpolation and Boltzmann transport, 6 runs (32 atoms, 13 bands): from 3 s (30 irreducible k-points) to 75 s (2,952 irreducible k-points) on 4 vCPUs (AMD EPYC), summing to 1.7 min.", "BoltzTraP2, band interpolation and Boltzmann transport (32 atoms, 13 bands, 8,314 irreducible k-points): 4.6 min on 32 vCPUs (Intel Xeon).", "Together these used 17 vCPU-hours."]}}